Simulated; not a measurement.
{"material": "amorphous Al₄₀Hf₃₁Nb₂₉ oxide", "nominal_atomic_percent": {"Al": 13.58, "Hf": 10.53, "Nb": 9.85, "O": 66.04}, "how_its_cells_were_made": "The learned potential PET-MAD-S 1.6 cooled 6 melts of about 102 atoms (starting temperature 4100 to 4300 K) at 90 to 95 K/ps, with its pressure corrected to DFT's, to 45% of their starting temperature, and then to 300 K in a few ps. VASP, in r²SCAN+rVV10 without spin, then relaxed each glass's atoms and volume at 0 K. Springs kept the hot anions from pairing. So fast a quench leaves more disorder than a real glass has, and the composition may really crystallise or unmix.", "cell": "Number 1 of 6. One cell's values scatter about the glass's.", "atoms_in_the_cell": {"Al": 14, "Hf": 11, "Nb": 10, "O": 68}, "structure": {"method": "A learned potential's quench, last relaxed in r²SCAN+rVV10 by our DFT code.", "cubic_cell_side_angstrom": 10.871, "positions_angstrom": {"Al": [[7.75, 2.83, 9.19], [4.86, 3.39, 3.98], [6.37, 8.47, 8.8], [4.9, 10.12, 3.01], [7.9, 3.69, 3.5], [2.37, 7.75, 9.89], [3.73, 2.55, 0.08], [0.87, 3.53, 5.09], [5.32, 5.62, 2.66], [9.96, 8.3, 10.13], [9.35, 1.28, 5.44], [4.34, 7.95, 0.82], [9.34, 2.38, 1.03], [6.67, 9.41, 0.48]], "Hf": [[6.43, 9.82, 5.96], [9.78, 9.21, 5.25], [8.16, 5.54, 8.33], [5.08, 6.49, 6.19], [0.76, 6.64, 6.35], [8.73, 10.38, 8.19], [2.15, 1.28, 2.98], [1.46, 9.21, 2.11], [1.27, 10.05, 7.59], [2.98, 4.18, 7.92], [2.63, 6.32, 3.66]], "Nb": [[0.16, 5.52, 9.29], [6.77, 2.44, 6.44], [4.78, 0.69, 8.46], [10.78, 2.3, 9.08], [3.37, 1.54, 5.92], [0.97, 4.03, 1.59], [5.31, 5.45, 9.97], [7.98, 6.69, 4.79], [9.41, 10.01, 2.2], [6.65, 1.62, 1.37]], "O": [[5.07, 9.56, 4.64], [2.66, 8.59, 0.57], [6.59, 6.71, 9.0], [0.74, 8.65, 6.19], [9.76, 7.09, 5.35], [3.91, 1.03, 10.03], [2.36, 8.85, 8.58], [7.9, 2.57, 0.03], [7.97, 9.04, 1.63], [3.8, 6.72, 10.21], [3.93, 1.92, 4.05], [7.75, 8.57, 4.5], [10.44, 9.48, 8.82], [9.2, 0.04, 4.11], [3.2, 10.49, 2.55], [3.89, 4.69, 3.43], [5.95, 6.38, 4.28], [9.52, 4.09, 9.32], [10.04, 3.91, 1.68], [9.03, 1.51, 8.75], [1.78, 5.98, 8.05], [3.85, 3.96, 9.85], [9.14, 0.6, 1.14], [2.44, 2.55, 1.28], [1.02, 3.7, 8.4], [5.35, 0.91, 6.22], [6.23, 4.0, 3.07], [0.65, 0.19, 2.36], [0.68, 7.26, 10.02], [7.88, 3.58, 7.45], [2.43, 3.3, 6.03], [7.82, 0.69, 6.41], [3.84, 2.34, 7.74], [1.93, 0.74, 5.1], [10.16, 5.81, 7.48], [5.41, 3.52, 5.66], [6.04, 0.62, 2.83], [8.02, 9.06, 9.71], [4.61, 5.35, 7.77], [10.55, 9.02, 0.82], [8.27, 9.02, 6.84], [6.3, 1.94, 8.44], [8.2, 2.39, 2.43], [8.5, 5.32, 3.66], [10.47, 2.58, 5.72], [3.31, 10.87, 7.27], [1.02, 5.3, 4.95], [5.45, 8.63, 10.29], [6.8, 4.36, 9.47], [6.23, 10.22, 8.18], [6.5, 0.26, 0.12], [1.31, 5.67, 2.28], [5.17, 2.65, 1.01], [5.63, 8.2, 7.03], [10.52, 8.87, 3.38], [2.08, 8.16, 3.6], [5.78, 5.62, 0.86], [1.04, 0.99, 8.51], [5.4, 9.05, 1.75], [7.34, 6.07, 6.47], [9.3, 6.62, 9.71], [0.02, 2.21, 0.03], [3.19, 6.6, 5.66], [7.95, 2.64, 4.94], [10.2, 10.81, 6.56], [1.17, 4.72, 10.68], [1.16, 3.05, 3.41], [4.08, 6.85, 2.24]]}}, "density": {"method": "The volume that VASP's r²SCAN+rVV10 gave after the learned potential's quench.", "known_error": "It was 4% from the measured density (root mean square) in 45 oxide glasses and dense films.", "g_per_cm3": 5.63}, "thermal_conductivity": {"method": "Calculated by the harmonic theory of Allen and Feldman, in r²SCAN+rVV10 without spin, by our plane-wave PAW DFT code. That relaxed the cell's atoms again at its volume, to 0.003 eV/Å, and found its force constants by perturbation theory, at 500 eV and Γ. They were interpolated to 4×4×4 wavevectors, with the long-ranged forces of the Born charges. A mode's diffusivity sums its couplings to the others by the heat flux, and we gave that sum's delta function a Gaussian's standard deviation of 1.2 meV, which is four spacings of the lower half of the modes. The modes have Bose–Einstein statistics, and the structure is frozen at every temperature. Anharmonicity, the long free paths of sound waves, any electrons' heat and a film's interfaces are left out.", "known_error": "It usually reads low, and it failed its check on films. For about 55 bulk oxide glasses at room temperature, it gave a median 0.8 of the measured value, and 0.65 to 1.1 for eight in ten. About a quarter of those were measured as diffusivities, which we multiplied by our own heat capacities. For 19 oxide and nitride films the median was 0.8 too, but that range was 0.5 to 1.6, and it predicted the changes between one laboratory's films no better than assuming none. In–Zn and In–Ga–Zn oxides read 0.45 to 0.75, and no oxide of Hf or Zr could be checked. Other temperatures are nearly unchecked, and the cold values can be much lower still, as Si₃N₄'s was at 100 K.", "at_300_k_w_per_m_k": 0.824, "along_x_y_and_z_at_300_k_w_per_m_k": [0.812, 0.817, 0.844], "by_temperature_w_per_m_k": {"100 K": 0.364, "150 K": 0.53, "200 K": 0.658, "250 K": 0.753, "300 K": 0.824, "400 K": 0.917, "500 K": 0.97, "600 K": 1.0}}, "dielectric_response": {"method": "Perturbation theory in r²SCAN+rVV10 by our DFT code, on a shifted 2×2×2 mesh, with the ions' part from the harmonic modes at Γ. One soft mode can dominate that part in a cell.", "known_error": "These weren't themselves checked against measurements. In 356 oxide cells both constants were a median 2% above those of a method in VASP, whose static constant erred by about 25% against measured oxides. That one was 1.6 to 1.8 times too high for five of nine films with much La or Zr, and only 0.4 to 0.6 of the four highest measured constants, those of Nb₂O₅, SrTa₂O₆, LaLuO₃ and a bismuth borate.", "electronic_dielectric_constant": 3.84, "static_dielectric_constant": 14.7, "mean_born_charges_e": {"Al": 3.15, "Hf": 4.87, "Nb": 5.3, "O": -2.21}}, "run_times": ["r²SCAN+rVV10 relaxation, perturbation theory with a field and Allen–Feldman sums in our DFT code (103 atoms): 597 s on 16 vCPUs (AMD EPYC)."]}